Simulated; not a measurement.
{"formula": "HgCd2Se3", "space_group": "Cc", "property": "band gap", "method": {"name": "HSE06, without phonons or spin–orbit coupling, but for the values that name the coupling", "program": "dft"}, "notes": ["The change that spin–orbit coupling makes to the gap is from HSE06 made self-consistent with it.", "In our tests on 16 gaps under 4 eV, HSE06 with the coupling was 0.2 eV narrower than measured on average, and it can be 1 eV narrower in an ionic crystal."], "structure": {"cell": {"a": 7.488, "b": 12.97, "c": 7.495, "beta": 109.52}, "sites": [["Hg", "4a", 0, 0.0839, 0], ["Cd", "4a", 0.0005, 0.25, 0.5007], ["Cd", "4a", 0.4986, 0.083, 0.5007], ["Se", "4a", 0.3732, 0.4159, 0.1234], ["Se", "4a", 0.3744, 0.2486, 0.627], ["Se", "4a", 0.3773, 0.0836, 0.127]], "relaxed_in": "r²SCAN+rVV10", "starting_structure": "a calculated one from the Alexandria database"}, "values": {"band_gap_eV": 0.93, "gap_type": "direct", "valence_top_at": "Γ", "conduction_bottom_at": "Γ", "least_direct_gap_eV": 0.93, "band_gap_with_spin_orbit_eV": 0.81, "least_direct_gap_with_spin_orbit_eV": 0.81}, "ground_state": {"method": "r²SCAN+rVV10", "program": "dft", "energy_above_hull_meV_per_atom": 12, "band_gap_eV": 0.43, "band_gap_with_spin_orbit_eV": 0.33, "magnetic_order": "none"}, "notes_on_the_results": {"notes": ["The coupling changes the ground state's gap, and its direct gaps on average, by so little that the bands are taken not to be inverted by it."], "on_the_method": {"known_error": "In our tests on 27 semiconductors to which it gave under 1 eV, HSE06 missed the measured gap by 0.2 eV on average."}}, "run_times": {"this_property": ["HSE06 single point (12 atoms, 60 k-points): 38 s on 32 vCPUs (AMD EPYC).", "HSE06 single point, 2 runs (12 atoms): 23 s (18 k-points) and 28 s (3×3×3 k-mesh) on 16 vCPUs (AMD EPYC).", "HSE06+SOC single point (12 atoms, 3×3×3 k-mesh): 2.0 min on 32 vCPUs (AMD EPYC).", "Together these used 97 vCPU-minutes."]}}